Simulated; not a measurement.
{"formula": "Y3PdO6", "space_group": "R-3", "property": "effective masses", "method": {"name": "r²SCAN without spin–orbit coupling or phonons, as the bare bands' conductivity masses, averaged over each edge's carriers at 300 K", "program": "The DFT code and BoltzTraP2 26.3.1"}, "notes": ["A carrier's mass is the harmonic mean over directions.", "The distance to the next band is the least at one k-point, among the states within 0.1 eV of the edge.", "The moments are held in their order, which a real crystal may have lost at 300 K. Another order, even of nearly the same energy, can halve or double a heavy mass.", "Values are capped at 50 mₑ. A heavier mass is only rough, and the interpolation's noise can make it far too light.", "The remaining notes are on the crystal's structure and ground state.", "r²SCAN can choose the wrong magnetic order, or give one to a crystal that really has none."], "caution": "Some of these results are doubtful; see the notes after them.", "structure": {"cell": {"a": 9.504, "c": 10.855}, "sites": [["Y", "18f", 0.044, 0.268, 0.2044], ["Pd", "3a", 0, 0, 0], ["Pd", "3b", 0, 0, 0.5], ["O", "18f", 0.0286, 0.2272, 0.4039], ["O", "18f", 0.0291, 0.1804, 0.8845]], "relaxed_in": "r²SCAN", "starting_structure": "a calculated one from the Alexandria database"}, "values": {"electron_mass_mₑ": 12, "electron_masses_by_direction_mₑ": {"in the ab plane": 11, "along c": 14}, "electron_density_of_states_mass_mₑ": 21, "effective_density_of_conduction_states_at_300_K_per_cm3": 2.5e+21, "distance_to_the_next_conduction_band_of_its_spin_eV": 0.0, "hole_mass_mₑ": "over 50", "hole_masses_by_direction_mₑ": {"in the ab plane": "over 50", "along c": "over 50"}, "hole_density_of_states_mass_mₑ": 23, "effective_density_of_valence_states_at_300_K_per_cm3": 2.8e+21, "distance_to_the_next_valence_band_of_its_spin_eV": 0.0}, "ground_state": {"method": "r²SCAN", "program": "dft", "energy_above_hull_meV_per_atom": 87, "magnetic_order": "antiferromagnetic", "kind_of_order_is_decided_in_this_method": false}, "notes_on_the_results": {"notes": ["Two bands of one spin meet at the conduction bottom, to within 5 meV.", "Holes: 63 mₑ in the ab plane and 140 along c, with a harmonic mean of 76. Their density-of-states mass, with all bands and valleys, is 23.3 mₑ. At the edge's own wavevector, the next band of its spin lies 0.04 eV lower. Among the states within 0.1 eV of the edge, that vertical distance falls to zero.", "The gap of these bands, 1.22 eV, is well under HSE06's, 2.45, so their edges may be other states than the real ones, or have other shapes.", "The magnetic cell is twice as large as the crystal's primitive cell. That folds the bands, so the next band can be the same one, brought from another wavevector.", "The remaining notes are on the crystal's structure and ground state.", "The magnetic order is undecided, since the lowest states are too close to rank with confidence.", "The gap depends on the order: in r²SCAN and on the same k-points, another state, with a net moment of 1.0 μB per formula unit, has a gap that is 0.08 eV narrower.", "Without a U, the gap in r²SCAN of a compound with moments on an open d shell can be several times too narrow."], "on_the_method": {"known_error": "We have no test on magnets or on bands as narrow as its electrons' and holes', whose masses depend strongly on the functional, and whose real carriers often hop as small polarons."}}, "run_times": {"this_property": ["r²SCAN single point with band energies, 8 runs (40 atoms, 4×4×4 k-mesh, spin-polarised): from 30 s (bands at 1 k-point) to 2.4 min (bands at 160 k-points) on 16 vCPUs (AMD EPYC), summing to 14 min.", "BoltzTraP2, band interpolation and Boltzmann transport (40 atoms, 12 bands, 398 irreducible k-points): 5 s on 4 vCPUs (Intel Xeon).", "Together these used 3.7 vCPU-hours."]}}